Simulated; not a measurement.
{"formula": "RbFeIrO6", "space_group": "C2", "property": "electric field gradients and quadrupole couplings", "method": {"name": "r²SCAN+U (U = 2.5 eV on Fe)", "program": "dft", "known_error": "These runs use the DFT code's usual PAW data, as the ground state did."}, "notes": ["The gradients are for atoms at rest. Vzz is the tensor's principal value of largest size. A coupling is the size of eQVzz/h, for the isotope's tabulated quadrupole moment Q (Stone, IAEA, INDC(NDS)-0833, 2021). A site's number counts its element's sites in the structure's order.", "Spin–orbit coupling is left out, which can move the gradients at and beside Ir. In our tests it moved some heavy elements' by next to nothing, and Bi's in Bi₂Se₃ by over half.", "The gradients are those of the magnetic state, whose order, uneven filling of the orbitals or slight distortion can give a site a gradient or an asymmetry that the structure's symmetry forbids. Where it makes a site's atoms differ, the largest is given. An NQR line leaves out the hyperfine field of that order, which would split it.", "The gradient at Ir depends on how its open d shell is filled, which spin–orbit coupling, left out here, can change. In our tests on four salts of Fe with nearly degenerate d orbitals, the splittings were mostly 1.6 to 3 times too large.", "The remaining notes are on the crystal's structure and ground state.", "The magnetic orders were compared without spin–orbit coupling, which is strong on Ir, and can change which is lowest.", "r²SCAN+U can choose the wrong magnetic order, or give one to a crystal that really has none."], "caution": "Some of these results are doubtful; see the notes after them.", "structure": {"cell": {"a": 5.328, "b": 8.645, "c": 6.219, "beta": 92.78}, "sites": [["Rb", "2a", 0, 0, 0], ["Fe", "2b", 0, 0.6812, 0.5], ["Ir", "2b", 0, 0.3386, 0.5], ["O", "4c", 0.1034, 0.5183, 0.6707], ["O", "4c", 0.1849, 0.2209, 0.687], ["O", "4c", 0.1969, 0.8215, 0.6591]], "relaxed_in": "r²SCAN+U (U = 2.5 eV on Fe)", "starting_structure": "a calculated one from the Alexandria database"}, "values": {"sites": {"Rb": {"Vzz_1e21_V_per_m2": -4.29, "asymmetry": 0.23, "isotope": "87Rb", "quadrupole_coupling_size_MHz": 13.8, "highest_NQR_line_MHz": 6.98}, "Fe": {"Vzz_1e21_V_per_m2": 5.86, "asymmetry": 0.39}, "Ir": {"Vzz_1e21_V_per_m2": -20.2, "asymmetry": 0.91, "Vzz_axis": "at 62° to its shortest bond (to O)", "isotope": "191Ir", "quadrupole_coupling_size_MHz": 399, "highest_NQR_line_MHz": 226}, "O1": {"Vzz_1e21_V_per_m2": -6.26, "asymmetry": 0.73, "isotope": "17O", "quadrupole_coupling_size_MHz": 3.87, "highest_NQR_line_MHz": 1.07}, "O2": {"Vzz_1e21_V_per_m2": 6.75, "asymmetry": 0.53, "isotope": "17O", "quadrupole_coupling_size_MHz": 4.18, "highest_NQR_line_MHz": 1.19}, "O3": {"Vzz_1e21_V_per_m2": 6.76, "asymmetry": 0.57, "isotope": "17O", "quadrupole_coupling_size_MHz": 4.18, "highest_NQR_line_MHz": 1.19}}}, "ground_state": {"method": "r²SCAN+U", "program": "dft", "energy_above_hull_meV_per_atom": 100, "magnetic_order": "ferrimagnetic", "kind_of_order_is_decided_in_this_method": false}, "notes_on_the_results": {"notes": ["By Löwdin's projections in the DFT code, Ir's d orbitals hold 6.45 electrons, and dxy + dx²−y² − (dxz + dyz)/2 − dz² is −0.21, with z along the axis of Vzz. These counts move charge from anions to cations, so they compare only between sites with like neighbours, and to about 0.03 electron. A positive imbalance makes Vzz more positive, but uneven p orbitals, which aren't counted, often outweigh it.", "The gradient at Ir is less sure than the known error says.", "Where the asymmetry is near 1, Vzz's sign and axis say little.", "The remaining notes are on the crystal's structure and ground state.", "The crystal's relaxation began in space group P312 with 9 atoms in the primitive cell, and didn't keep that symmetry.", "The magnetic order is undecided, since the lowest states are too close to rank with confidence.", "The electrons with a U may settle in several states, and this is the lowest that a search found in this cell.", "The crystal has moments on Ir, which has no U, and in our tests on such compounds the gap in r²SCAN+U was typically a third of HSE06's.", "We don't give the band gap with spin–orbit coupling, which is in doubt."]}, "run_times": {"this_property": ["r²SCAN+U single point with electric field gradients (9 atoms, 252 k-points, spin-polarised): 1.8 min on 4 vCPUs (Intel Xeon).", "r²SCAN+U single point (9 atoms, 252 k-points, spin-polarised): 32 s on 16 vCPUs (Intel Xeon).", "Together these used 16 vCPU-minutes."]}}